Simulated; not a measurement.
{"formula": "RaGa2Br8", "space_group": "C2/m", "property": "spin–orbit splittings at the band edges", "method": {"name": "r²SCAN with spin–orbit coupling", "program": "dft", "known_error": "In our tests on 11 semiconductors with no atom heavier than tellurium, r²SCAN's split-off energies were typically 5% under the measured ones (in Carrier and Wei, arXiv:cond-mat/0403409), while its gaps are usually too narrow, and its spin splittings have had only one test against measurement (Sakano et al., arXiv:1205.3005)."}, "notes": ["The bands, and so the gap, were made self-consistent with spin–orbit coupling, with no atom moved.", "The crystal has an inversion, which with time reversal keeps every level twofold, so no band's spins are split.", "The remaining notes are on the crystal's structure and ground state.", "Nearly all the compounds of Ra from which the hull is built are copies of like elements' compounds, so a missing competing phase is likelier than usual.", "The gap of a halide in r²SCAN+rVV10 is typically 25 to 35% too narrow, by our tests."], "caution": "The crystal's structure or ground state is in some doubt; see the notes after the results.", "values": {"r²SCAN_gap_without_the_coupling_eV": 3.59, "r²SCAN_gap_with_the_coupling_eV": 3.49, "valence_top_at": "Γ", "conduction_bottom_at": "Γ", "valence_spin_splitting_meV": 0, "valence_spin_splitting_coefficient_α_eV_Å": 0, "conduction_spin_splitting_meV": 0, "conduction_spin_splitting_coefficient_α_eV_Å": 0}, "structure": {"cell": {"a": 13.42, "b": 7.266, "c": 8.239, "beta": 109.62}, "sites": [["Ra", "2a", 0, 0, 0], ["Ga", "4i", 0.2019, 0, 0.6895], ["Br", "4i", 0.1804, 0, 0.3953], ["Br", "4i", 0.3852, 0, 0.8267], ["Br", "8j", 0.122, 0.2538, 0.7684]], "relaxed_in": "r²SCAN+rVV10", "starting_structure": "a guess, made by putting other elements into another crystal's structure, with its cell estimated from like compounds, by learned potentials and a fit to DFT's volumes"}, "ground_state": {"method": "r²SCAN+rVV10", "program": "dft", "energy_above_hull_meV_per_atom": 0, "magnetic_order": "none"}, "notes_on_the_results": {"notes": ["Without the coupling, neither edge is a threefold level that lies clear of the other bands, so no split-off energy is given.", "The remaining notes are on the crystal's structure and ground state.", "The crystal's relaxation moved far from the starting structure."]}, "run_times": {"this_property": ["r²SCAN single point, 2 runs (11 atoms): 17 s (30 k-points) and 34 s (100 k-points) on 4 vCPUs (Intel Xeon).", "r²SCAN single point with band energies (11 atoms, 30 k-points, bands at 61 k-points): 9 s on 16 vCPUs (Intel Xeon).", "r²SCAN single point with band energies (11 atoms, 30 k-points, bands at 5 k-points): 18 s on 4 vCPUs (Intel Xeon).", "r²SCAN+SOC single point with band energies (11 atoms, 30 k-points, with a search for the band edges over many further k-points): 3.7 min on 16 vCPUs (Intel Xeon).", "Together these used 66 vCPU-minutes."]}}